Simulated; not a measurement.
{"fragment": "Cl", "formula": "Cl", "covered_by": "F*, 18 in the cell, or 11.7 a nm²", "face": "NbSi₂(10-12)", "about": "Part of a network of reactions for the thermal atomic layer deposition of NbSi2 on itself. The slab was cut from the crystal at rev-vdW-DF2's lattice (a = 4.810, c = 6.607 Å), and is 7.6 Å thick, with its lowest 52% of atoms held and Si outermost. In rev-vdW-DF2 it had the lowest surface energy, by only 1 to 3%, of 24 endings of 6 low-index faces that aren't polar, each in its smallest cell, at chemical potentials midway between those of the film's equilibria with its two neighbouring solids. In rev-vdW-DF2's tests of this slab with Cl, CO and an adatom, a finer k-mesh than the energies' moved an energy of adsorption by up to 0.006 eV (0.5%), a wider cell (where the site was the same) by 0.01 eV (1.0%), and more held layers by 0.03 eV (2.5%), where the percentages are of those energies' mean size.", "method": "Plane-wave PAW DFT in our DFT code. rev-vdW-DF2 made the structures and vibrations, from starts that learned potentials proposed, and r²SCAN+rVV10, optB88-vdW and RPBE are single points on those structures. optB88-vdW is close kin to rev-vdW-DF2, so their agreement shows little. RPBE has no dispersion, so it binds large fragments too weakly, to the slab and to each other. A star marks what is adsorbed. Energies are electronic, with no zero-point energy unless they say so. PET-MAD ran with D3 dispersion. The slab is Nb27Si60, with its lowest 45 atoms held, in a cell of 1.53 nm² by 22.5 Å, with a dipole correction. Its k-mesh is 2×2 shifted for structures and 3×3 shifted for energies, which are extrapolated from a Gaussian smearing of 0.2 eV. Each energy had a search for lower electronic states. rev-vdW-DF2's also tested for a magnet, and the other methods have spin only where it found one. In a bond or a structure the slab's atoms are marked (s) and the layer's (l), and z is from the slab's highest atom under the layer alone. Atoms count as bonded within 1.22 times the sum of their covalent radii plus 0.1 Å, and hollows of different stacking aren't told apart. Wavenumbers are with the slab held still, so by the reduced mass the stretch of a bond to one of its atoms is too low, by up to about half where that atom is much the lighter. The layer is held still too, so the stretch of a heavy atom's bond to one of its light atoms can be several times too low. The layer's copies are spectators, and whatever the equation names is added to them. Every structure has that same count, which stay whole on the slab but are arranged anew, and its energy is taken against the layer alone, as its own search arranged it, which needn't be the lowest way. What is added can squeeze the spectators into the rest of a small cell, which can cost more than on a wide face at this coverage. Only a metal atom that is added, bare or in a complex, may bond to spectators, and not if one of its ligands is their like. Any other bond to one counts as another species, and so as another step. Whether such a layer would form, or last at a process's temperature, isn't tested here.", "the_layer_alone_in_rev-vdW-DF2": {"copies_by_their_bonds": {"F to 1 Nb and 1 Si": 11, "F to 1 Si": 6, "F to 2 Nb and 1 Si": 1}, "it_rebuilds_the_face": "It moves atoms of the slab by up to about 1.4 Å."}, "known_errors": ["Against 9 binding energies of H, O and small molecules on Ru, Rh and Ir, derived from measurements, the mean absolute error was 0.33 eV (29% of the mean size) in rev-vdW-DF2, 0.49 (43%) in r²SCAN+rVV10, 0.33 (29%) in optB88-vdW and 0.29 (25%) in RPBE. In rev-vdW-DF2, all of them were too strong. RPBE's error is mostly that of NH₃ and two alkanes, which it binds too weakly or not at all. In rev-vdW-DF2, 7 differences between them of over 0.2 eV (0.61 on average) were 25% off, and 100% had the right sign. So rev-vdW-DF2 missed our pass mark (0.2 eV and 25%, with differences under 50% off and 85% right in sign). Trends between faces are barely tested. No measured case had a halogen, a precursor or a large ligand, or was on Mo or a compound.", "That check is of clean faces. Among spectators only two values were checked, water's binding among O on Ru and CO's barrier to burning among O on Rh (with 0.44 of a layer, against the measured 0.5), and the mean absolute error was 0.18 eV (20% of the mean size) in rev-vdW-DF2, 0.33 (37%) in r²SCAN+rVV10, 0.18 (21%) in optB88-vdW and 0.27 (30%) in RPBE. These are too few for a pass.", "A lower arrangement may exist. A fragment that is no step's reactant has seldom had such a start.", "Of 161 random states and tops on covered faces, a search twice as long from another seed found one lower by over 0.1 eV for 29 (18%), by 1.12 eV at most, and only a higher one for 25. It found one for 1 of the 2 that had none.", "In 14 random cases with no spin in the narrower cells, VASP's r²SCAN+rVV10 gave the saddles' heights over their two ends within 0.008 eV of this program's on average (1.0% of their mean size), and 0.04 eV at worst."], "search": "The learned potential PET-MAD relaxed 118 starts, and then 64 changes to the lowest. Some were set aside, as one of the slab's atoms left its site (4 starts). Another learned potential relaxed the lowest again. DFT relaxed 4 of the proposed structures.", "reaction": "Cl(g) → Cl*", "its_energy_eV": {"covered": {"rev-vdW-DF2": -3.75, "r²SCAN+rVV10": -3.92, "optB88-vdW": -3.7, "RPBE": -3.2, "range": "0.72 eV, 20% of their mean size (0.22 eV without RPBE)", "signs": "agree"}, "clean": {"rev-vdW-DF2": -3.73, "r²SCAN+rVV10": -3.81, "optB88-vdW": -3.67, "RPBE": -3.22}}, "rise_from_the_clean_face_eV": {"rev-vdW-DF2": -0.02, "r²SCAN+rVV10": -0.11, "optB88-vdW": -0.03, "RPBE": 0.03, "range": "0.14 eV, of values near zero (0.09 eV without RPBE)", "signs": "too near zero to tell"}, "in_rev-vdW-DF2": {"bonded": "Cl to 1 Nb and 1 Si", "bonded_on_the_clean_face": "Cl to 1 Nb and 1 Si", "bonds_to_the_slab_Å": {"Cl1–Si(s)": [2.15], "Cl1–Nb(s)": [2.68]}, "bader_charge_e": -0.66, "work_function_eV": {"the_layer_alone": 5.87, "with_it": 5.81}, "wavenumbers_cm-1": "127 154 290", "to_the_nearest_spectators_Å": ["Cl1–F(l) 2.88", "Cl1–F(l) 2.93", "Cl1–F(l) 3.58"], "structure_Å": "Cl1 0.00 0.00 0.98; Nb(s) 1.36 0.37 -1.30; Si(s) -0.99 -0.87 -0.72; F(l) 2.70 -0.77 0.31; F(l) -1.09 2.61 0.25; F(l) -3.17 1.27 -0.07"}, "notes_on_the_results": {"doubts": ["Cl*, with the layer, moves an atom of the slab by about 1.45 Å, so it doesn't simply lie on the face as that was cut."]}, "run_times": ["a search for a fragment's layers with the learned potential PET-MAD (123 atoms): 4,929 s on 16 vCPUs (AMD EPYC).", "anneals by molecular dynamics, and relaxations with a learned potential, and not DFT (105 atoms): 82 s on one shared H100.", "relaxations with a learned potential, and not DFT, 2 runs (105 to 106 atoms): 1 to 2 s each on one shared H100.", "rev-vdW-DF2 relaxation of a slab in our DFT code, 9 runs (105 to 106 atoms): 67 to 263 s each on 16 vCPUs (AMD EPYC, Intel Xeon).", "rev-vdW-DF2 single point on a slab in our DFT code, with a search for lower electronic states, 5 runs (105 to 106 atoms): 68 to 261 s each on 16 vCPUs (AMD EPYC, Intel Xeon).", "a search for a fragment's poses with the learned potential PET-MAD (88 atoms): 86 s on 16 vCPUs (AMD EPYC).", "a search for a fragment's poses among spectators with the learned potential PET-MAD (106 atoms): 1,455 s on 16 vCPUs (Intel Xeon).", "r²SCAN+rVV10 single point on a slab in our DFT code, with a search for lower electronic states, 3 runs (105 to 106 atoms): 108 to 427 s each on 16 vCPUs (AMD EPYC, Intel Xeon).", "optB88-vdW single point on a slab in our DFT code, with a search for lower electronic states, 3 runs (105 to 106 atoms): 40 to 149 s each on 16 vCPUs (AMD EPYC, Intel Xeon).", "RPBE single point on a slab in our DFT code, with a search for lower electronic states, 3 runs (105 to 106 atoms): 30 to 83 s each on 16 vCPUs (AMD EPYC, Intel Xeon).", "rev-vdW-DF2 force constants of an adsorbate by finite differences in our DFT code (106 atoms): 125 s on 16 vCPUs (AMD EPYC)."]}